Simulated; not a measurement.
{"step": "CH3CH* → CH3C* + H*", "face": "NiAl(100)", "about": "Part of a network of reactions for the thermal atomic layer deposition of NiAl on itself. The slab was cut from the crystal at rev-vdW-DF2's lattice (a = 2.881 Å), and is 8.6 Å thick, with its lowest 57% of atoms held and Al outermost. In rev-vdW-DF2 its surface energy is 26% above that of the lowest face that was tried, (110), at chemical potentials midway between those of the film's equilibria with its two neighbouring solids. In rev-vdW-DF2's tests of this slab with Cl, CO and an adatom, a finer k-mesh than the energies' moved an energy of adsorption by up to 0.02 eV (1.4%), a wider cell (where the site was the same) by 0.007 eV (0.4%), and more held layers by 0.03 eV (1.9%), where the percentages are of those energies' mean size.", "method": "Plane-wave PAW DFT in our DFT code. rev-vdW-DF2 made the structures and vibrations, from starts that learned potentials proposed, and r²SCAN+rVV10, optB88-vdW and RPBE are single points on those structures. optB88-vdW is close kin to rev-vdW-DF2, so their agreement shows little, and RPBE has no dispersion, so it binds large fragments too weakly. A star marks what is adsorbed. Each fragment is alone in its cell on a clean face, where a film that grows is crowded and rough. Energies are electronic, with no zero-point energy unless they say so. The slab is Al48Ni36, with its lowest 48 atoms held, in a cell of 1.00 nm² by 25 Å, with a dipole correction. Its k-mesh is 2×2 shifted for structures and 3×3 shifted for energies, which are extrapolated from a Gaussian smearing of 0.2 eV. Each energy had a search for lower electronic states. rev-vdW-DF2's also tested for a magnet, and the other methods have spin only where it found one. Wavenumbers are with the slab held still, so by the reduced mass the stretch of a bond to one of its atoms is too low, by up to about half where that atom is much the lighter. Reactants and products are each at their lowest found, and apart, from runs that aren't among those timed here. Atoms count as bonded within 1.22 times the sum of their covalent radii plus 0.1 Å, and hollows of different stacking aren't told apart.", "search": "The learned potential PET-MAD began 18 scans and 40 guesses with the bonds half made, and refined the lowest, which it also tried at 24 other places. Another learned potential climbed from 32 copies of the lowest tops. DFT tried 3 of the lowest paths, and a lower one may exist. Moves between sites and conformers are taken to be faster than the step. One calculator jumped between all these structures, which is the likely cause of any warning on its trajectory's energy.", "known_errors": ["Against 15 barriers of small molecules on Ru, Rh, Ir and NiAl, derived from measurements (three are those of functionals that match molecular beams, one of them RPBE), the mean absolute error was 0.41 eV (46% of the mean size) in rev-vdW-DF2, 0.50 (55%) in r²SCAN+rVV10, 0.35 (39%) in optB88-vdW and 0.16 (18%) in RPBE. On average rev-vdW-DF2 put the 7 from the gas 0.56 eV (77%) too low, the 5 splittings on the surface 0.29 eV (31%) too low and the 3 recombinations 0.28 eV (22%) too high. In rev-vdW-DF2, 29 differences between them of over 0.2 eV (0.87 on average) were 58% off, and 86% had the right sign. So rev-vdW-DF2 missed our pass mark (0.2 eV and 25%, with differences under 50% off and 85% right in sign). RPBE met it. Trends between faces are barely tested. No measured case had a halogen, a precursor or a large ligand, or was on Mo or a silicide.", "A random 162 steps were searched again on PET-MAD alone, about three times as hard and from another seed. In rev-vdW-DF2 its top was over 0.1 eV lower (about 14% of a typical barrier) in 24, and that much higher in 11. Only 10 of the lower ones were converged saddles that lead to the products, and those were at most 0.5 eV lower.", "As a test of the program alone, VASP made r²SCAN+rVV10 single points on the same structures for 1099 steps of smaller fragments without spin. Its barriers differed from our DFT code's by a mean 0.004 eV (0.6% of their mean size), and by at most 0.03."], "outcome": "The top is a saddle that was converged on DFT's forces, with a negative curvature along its mode. DFT relaxations from its two sides gave the structures before and after it. Those could stop at 0.05 eV/Å, so either may be a shelf and no true minimum.", "top_above_the_reactants_eV": {"rev-vdW-DF2": 1.4, "r²SCAN+rVV10": 1.47, "optB88-vdW": 1.42, "RPBE": 1.45, "range": "0.07 eV, 5% of their mean size (0.07 eV without RPBE)"}, "reaction_energy_eV": {"rev-vdW-DF2": 0.08, "r²SCAN+rVV10": 0.06, "optB88-vdW": 0.04, "RPBE": 0.08, "range": "0.04 eV, of values near zero (0.04 eV without RPBE)", "signs": "agree"}, "rates": {"about": "By transition-state theory, at kT/h over the highest in free energy of the top and the two sides, with no tunnelling, diffusion or count of equivalent paths. Where two fragments meet, a constant is per site, and is to be multiplied by both coverages. The adsorbate's atoms vibrate harmonically on a rigid slab, with imaginary modes and those under 50 cm⁻¹ raised to that, which understates the entropy of what is loosely bound.", "°C": [200, 300, 400], "forward": {"rev-vdW-DF2_zero_point_change_to_the_top_eV": -0.2, "rev-vdW-DF2_prefactor_over_the_top_at_300_°C_per_s": "1.6e+13", "log10_rate_constant_per_s": {"rev-vdW-DF2": [0.2, 2.6, 4.2], "r²SCAN+rVV10": [-0.5, 2.0, 3.7], "optB88-vdW": [0.1, 2.5, 4.2], "RPBE": [-0.3, 2.1, 3.9], "range": [0.7, 0.6, 0.5], "range_without_RPBE": [0.7, 0.6, 0.5]}}, "backward": {"rev-vdW-DF2_zero_point_change_to_the_top_eV": -0.05, "rev-vdW-DF2_prefactor_over_the_top_at_300_°C_per_s": "3.1e+12", "log10_rate_constant_per_s": {"rev-vdW-DF2": [-1.1, 1.3, 3.0], "r²SCAN+rVV10": [-2.0, 0.6, 2.4], "optB88-vdW": [-1.6, 0.9, 2.6], "RPBE": [-1.6, 0.9, 2.6], "range": [0.9, 0.7, 0.6], "range_without_RPBE": [0.9, 0.7, 0.6]}}}, "in_rev-vdW-DF2": {"apart": {"CH3CH*": "C to 2 Al", "CH3C*": "C to 4 Al", "H*": "H to 1 Al"}, "along_the_path": {"before": {"eV_against_the_top_on_the_structures_mesh": -1.4, "parting_C1–H2_Å": 1.11, "bonded": "C to 2 Al"}, "top": {"eV_against_the_top_on_the_structures_mesh": 0.0, "parting_C1–H2_Å": 1.82, "bonded": "C to 2 Al; H to 2 Al"}, "after": {"eV_against_the_top_on_the_structures_mesh": -1.18, "parting_C1–H2_Å": 4.3, "bonded": "C to 4 Al; H to 2 Al"}}, "at_the_top": {"bonds_to_the_slab_Å": {"C1–Al(s)": [2.0, 2.0], "H2–Al(s)": [1.9, 1.91]}, "own_bonds_Å": {"C1–C3": 1.5, "C3–H4": 1.11, "C3–H5": 1.1, "C3–H6": 1.1}, "bader_charge_e": -1.92, "bader_charges_e": {"C1": -1.33, "H2": -0.65, "C3": 0.03, "H4": 0.02, "H5": 0.0, "H6": 0.0}, "work_function_eV": {"clean": 4.22, "with_it": 4.04}, "largest_move_of_a_slab_atom_Å": 0.27, "wavenumbers_cm-1": "913i 99 137 174 276 392 425 575 892 1015 1067 1100 1323 1393 1427 2891 2939 2963", "structure_Å": "C1 0.00 0.00 1.42; H2 1.02 1.50 1.23; C3 -0.01 0.00 2.91; H4 -0.58 -0.89 3.25; H5 1.00 -0.09 3.35; H6 -0.50 0.88 3.35; Al(s) -1.41 0.33 0.04; Al(s) 0.86 -1.18 0.05; Al(s) 0.17 2.66 -0.03; Al(s) 2.41 1.18 -0.03"}}, "run_times": ["a search for a fragment's poses with the learned potential PET-MAD (90 atoms): 272 s on 16 vCPUs (Intel Xeon).", "a search for a step's saddles with the learned potential PET-MAD (90 atoms): 478 s on 16 vCPUs (AMD EPYC).", "rev-vdW-DF2 search for a saddle and its ends in our DFT code, with the learned potential PET-MAD choosing the steps (90 atoms): 1,220 s on 16 vCPUs (Intel Xeon).", "rev-vdW-DF2 relaxation of a slab in our DFT code (84 atoms): 53 s on 16 vCPUs (Intel Xeon).", "rev-vdW-DF2 single point on a slab in our DFT code, with a search for lower electronic states, 3 runs (84 to 90 atoms): 25 to 516 s each on 16 vCPUs (AMD EPYC, Intel Xeon).", "r²SCAN+rVV10 single point on a slab in our DFT code, with a search for lower electronic states, 2 runs (84 to 90 atoms): 214 to 237 s each on 16 vCPUs (Intel Xeon).", "optB88-vdW single point on a slab in our DFT code, with a search for lower electronic states, 2 runs (84 to 90 atoms): 37 to 49 s each on 16 vCPUs (AMD EPYC).", "RPBE single point on a slab in our DFT code, with a search for lower electronic states, 2 runs (84 to 90 atoms): 58 to 225 s each on 16 vCPUs (Intel Xeon).", "searches for saddles and their ends with a learned potential, and not DFT (90 atoms): 16 s on one shared H100.", "rev-vdW-DF2 force constants of an adsorbate by finite differences in our DFT code (90 atoms): 422 s on 16 vCPUs (AMD EPYC)."]}